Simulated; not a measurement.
{"formula": "Tl3Bi(AsO4)2", "space_group": "P-3m1", "property": "refractive index and optical absorption", "method": {"name": "r²SCAN by independent particles, moved to HSE06's gap, without excitons, local fields, phonons or spin–orbit coupling", "program": "dft", "known_error": "In our tests on 54 crystals with direct gaps over 1.2 eV, it missed the refractive index measured below the gap by 3% on average, while Abbe numbers were about a quarter too high, and absorption near the edge was often only half the measured."}, "notes": ["The onsets share the error of HSE06's gap. In our tests on 56 compounds of Tl, Pb or Bi, HSE06 without spin–orbit coupling missed the measured gap by 0.5 eV on average, and was usually too wide.", "The remaining notes are on the crystal's structure and ground state.", "With spin–orbit coupling a gap in r²SCAN is usually too narrow, so it needn't be nearer the real one than the gap without."], "caution": "Some of these results are doubtful; see the notes after them.", "values": {"refractive_index_at_long_wavelengths": 2.1, "electronic_permittivity": 4.42, "refractive_index_at_589_nm": 2.18, "refractive_index_at_589_nm_by_polarisation": {"across c": 2.16, "along c": 2.22}, "birefringence_at_long_wavelengths": 0.048, "birefringence_at_589_nm": 0.059, "abbe_number": 20, "onset_of_direct_absorption_at_1_per_μm_eV": 4.07, "onset_above_band_gap_eV": 0.31, "onset_of_direct_absorption_at_10_per_μm_eV": 4.21, "direct_absorption_at_589_nm_per_μm": 0, "efficiency_of_an_ideal_solar_cell_0.5_μm_thick_by_direct_absorption_percent": 0.0}, "structure": {"cell": {"a": 5.971, "c": 7.891}, "sites": [["Tl", "1a", 0, 0, 0], ["Tl", "2d", "1/3", "2/3", 0.2774], ["Bi", "1b", 0, 0, 0.5], ["As", "2d", "1/3", "2/3", 0.7561], ["O", "2d", "1/3", "2/3", 0.9664], ["O", "6i", 0.1781, 0.8219, 0.6823]], "relaxed_in": "r²SCAN", "starting_structure": "a calculated one from the Alexandria database"}, "ground_state": {"method": "r²SCAN", "program": "dft", "energy_above_hull_meV_per_atom": 58, "magnetic_order": "none"}, "notes_on_the_results": {"notes": ["Every transition is moved up by 0.64 eV, which makes the least direct gap 4.07 eV, as in HSE06. The band gap in HSE06 is 3.76 eV, and without phonons nothing is absorbed between the two.", "The transition across r²SCAN's least direct gap, at L, is allowed: its Kane energy 2|p|²/m is 2.49 eV, as a mean over polarisations (2.2 across c and 3.1 along c).", "Up to 11 eV, the mean ε₂, smoothed by 0.1 eV, has peaks of 4.6 at 4.8 eV, 5.6 at 6.8 eV, 5.6 at 8.0 eV and 3.0 at 10.4 eV.", "Spin–orbit coupling, which is left out, narrows the least direct gap by 0.37 eV, and may move the onsets by as much.", "The remaining notes are on the crystal's structure and ground state.", "Without spin–orbit coupling, a wide gap in r²SCAN of an oxide of Bi is typically within about 10% of the measured edge of absorption."]}, "run_times": {"this_property": ["HSE06 single point with band energies (14 atoms, 36 k-points, bands at 4 k-points): 43 s on 16 vCPUs (Intel Xeon).", "r²SCAN single point with independent-particle optics (14 atoms, 100 k-points, 116 bands, k·p interpolation between the k-points): 50 s on 4 vCPUs (Intel Xeon).", "r²SCAN single point with independent-particle optics (14 atoms, 100 k-points, 1 k-point for the optics, 25 empty bands): 19 s on 4 vCPUs (Intel Xeon).", "Together these used 16 vCPU-minutes."]}}